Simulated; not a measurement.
{"formula": "KH2PO4", "space_group": "P2/c", "property": "spin–orbit splittings at the band edges", "method": {"name": "r²SCAN with spin–orbit coupling", "program": "dft", "known_error": "In our tests on 11 semiconductors with no atom heavier than tellurium, r²SCAN's split-off energies were typically 5% under the measured ones (in Carrier and Wei, arXiv:cond-mat/0403409), while its gaps are usually too narrow, and its spin splittings have had only one test against measurement (Sakano et al., arXiv:1205.3005)."}, "notes": ["The bands, and so the gap, were made self-consistent with spin–orbit coupling, with no atom moved.", "The crystal has an inversion, which with time reversal keeps every level twofold, so no band's spins are split.", "Coordinates of k are in the reciprocal axes of the conventional cell.", "The remaining notes are on the crystal's structure and ground state.", "The gap in r²SCAN is typically 20 to 30% too narrow, by our tests."], "structure": {"cell": {"a": 7.454, "b": 7.281, "c": 10.702, "beta": 135.76}, "sites": [["K", "2e", 0, 0.0143, 0.25], ["K", "2f", 0.5, 0.3282, 0.25], ["H", "4g", 0.1564, 0.295, 0.6011], ["H", "4g", 0.2874, 0.3571, 0.4474], ["P", "2e", 0, 0.5516, 0.25], ["P", "2f", 0.5, 0.8811, 0.25], ["O", "4g", 0.0419, 0.3425, 0.8895], ["O", "4g", 0.2375, 0.4171, 0.3436], ["O", "4g", 0.2768, 0.2577, 0.5918], ["O", "4g", 0.4099, 0.015, 0.8164]], "relaxed_in": "r²SCAN", "starting_structure": "a calculated one from the Materials Project"}, "values": {"r²SCAN_gap_without_the_coupling_eV": 5.65, "r²SCAN_gap_with_the_coupling_eV": 5.65, "valence_top_at": "near k = (0.17, 0.42, −0.58)", "conduction_bottom_at": "Γ", "valence_spin_splitting_meV": 0, "valence_spin_splitting_coefficient_α_eV_Å": 0, "conduction_spin_splitting_meV": 0, "conduction_spin_splitting_coefficient_α_eV_Å": 0}, "measured": ["Measured on KH2PO4 (I-42d): band gap 6.95 eV (298 K).", "Measured on KH2PO4 (I-42d): optical gap 7.0 eV (approximate one-photon absorption edge)."], "ground_state": {"method": "r²SCAN", "program": "dft", "energy_above_hull_meV_per_atom": 34, "magnetic_order": "none"}, "notes_on_the_results": {"notes": ["Without the coupling, neither edge is a threefold level that lies clear of the other bands, so no split-off energy is given.", "The remaining notes are on the crystal's structure and ground state.", "The crystal lies 34 meV per atom above another structure of this formula, a measured one (COD 1008175) in space group Fdd2."]}, "run_times": {"this_property": ["r²SCAN+SOC single point with band energies (32 atoms, 24 k-points, with a search for the band edges over many further k-points): 16 s on 16 vCPUs (AMD EPYC)."]}}